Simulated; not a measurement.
{"formula": "RaZnAsF", "space_group": "P4/nmm", "property": "relaxed structure and formation energy", "method": {"name": "r²SCAN", "program": "dft", "known_error": "On compounds other than oxides and halides in our tests, it missed measured formation enthalpies by 0.06 eV per atom and volumes by 1.6% on average."}, "notes": ["A learned potential took the relaxation's first steps, and DFT finished it. No distortion of lower symmetry was looked for, except any that an order of spins or orbitals brings, so the crystal may be unstable against one.", "The values with spin–orbit coupling rest on a further run, with no atom moved. All the others leave it out.", "The hull is built from a list of measured and predicted phases of these elements, in the same method. Most of those were relaxed by a learned potential and then loosely by DFT, which in a few left the potential's cell as it was.", "The formation energy is relative to bcc Ra, hcp Zn, black As (not its usual form) and F₂ molecules.", "Our list of phases has no other structure of this formula, so none was compared.", "Nearly all the compounds of Ra from which the hull is built are copies of like elements' compounds, so a missing competing phase is likelier than usual.", "Radium has no stable isotope, so this crystal is radioactive.", "With spin–orbit coupling a gap in r²SCAN is usually too narrow, so it needn't be nearer the real one than the gap without."], "caution": "Some of these results are doubtful; see the notes after them.", "structure": {"origin_choice": 2, "cell": {"a": 4.299, "c": 9.849}, "sites": [["Ra", "2c", 0.25, 0.25, 0.3326], ["Zn", "2a", 0.75, 0.25, 0], ["As", "2c", 0.25, 0.25, 0.8528], ["F", "2b", 0.75, 0.25, 0.5]], "relaxed_in": "r²SCAN", "before_relaxation": {"source": "a guess, made by putting other elements into another crystal's structure, with its cell estimated from like compounds, by learned potentials and a fit to DFT's volumes", "space_group": "P4/nmm", "origin_choice": 2, "cell": {"a": 4.365, "c": 9.825}, "sites": [["Ra", "2c", 0.25, 0.25, 0.3299], ["Zn", "2a", 0.75, 0.25, 0], ["As", "2c", 0.25, 0.25, 0.86], ["F", "2b", 0.75, 0.25, 0.5]]}}, "values": {"formation_energy_eV_per_atom": -2.039, "energy_above_hull_meV_per_atom": 0, "cohesive_energy_eV_per_atom": 3.71, "band_gap_eV": 0.45, "gap_is_direct": true, "least_direct_gap_eV": 0.45, "density_g_per_cm3": 7.03, "volume_Å3_per_atom": 22.75, "magnetic_order": "none", "formation_energy_with_spin_orbit_eV_per_atom": -2.039, "band_gap_with_spin_orbit_eV": 0.32, "least_direct_gap_with_spin_orbit_eV": 0.32, "dimensions_of_bonding": 3, "is_polar": false, "nearest_neighbours_Å": {"Zn–As": 2.59, "Ra–F": 2.71}, "neighbours": {"Ra": "4 F at 2.71 Å and 4 As at 3.55 Å [RaF₄As₄ square antiprism]", "Zn": "4 As at 2.59 Å and 4 Zn at 3.04 Å [ZnAs₄ tetrahedron]", "As": "4 Zn at 2.59 Å and 4 Ra at 3.55 Å", "F": "4 Ra at 2.71 Å"}, "shortest_distances_of_other_pairs_Å": {"Ra–Zn": 3.92}, "lowest_mixture_of_other_formulas": [{"formula": "RaZn2As2", "space_group": "Pnma", "share_of_atoms": 0.625, "formation_energy_eV_per_atom": -0.776, "structure_is_by_analogy": true}, {"formula": "RaF2", "space_group": "Fm-3m", "share_of_atoms": 0.375, "formation_energy_eV_per_atom": -4.072}], "energy_above_that_mixture_meV_per_atom": -27}, "notes_on_the_results": {"notes": ["With a gap as narrow as this crystal's, r²SCAN can put the wrong valley lowest, as it does in Ge.", "Through its 4 As and 4 F, Ra shares faces with 4 Ra, edges with 4 Ra and 4 Zn, and corners with 4 Ra and 8 Zn. Through its 4 As, Zn shares edges with 4 Ra and 4 Zn, and corners with 8 Ra and 4 Zn (Zn–As–Zn 112°).", "The relaxed crystal is itself among the listed phases, one built by analogy with a form of BaZnAsF.", "No moments survive from a start with parallel spins.", "The band gap is direct, at Γ.", "In r²SCAN, a gap as narrow as this crystal's is often half the real one, or less."]}, "run_times": {"relaxation_and_ground_state": ["The learned potential PET-MAD, first guess at the structure, which DFT may not use (8 atoms): 10 s on 4 vCPUs (AMD EPYC).", "r²SCAN single point, 4 runs (8 atoms): from 13 s (64 k-points) to 33 s (64 k-points, spin-polarised) on 4 vCPUs (Intel Xeon), summing to 1.7 min.", "r²SCAN relaxation (8 atoms, 100 k-points, 7 steps): 1.9 min on 4 vCPUs (Intel Xeon).", "r²SCAN single point with band energies, 4 runs (8 atoms, 128 k-points): from 20 s (bands at 15 k-points) to 47 s (bands at 85 k-points) on 4 vCPUs (Intel Xeon), summing to 1.9 min.", "r²SCAN+SOC single point with band energies (8 atoms, 64 k-points, bands at 11 k-points): 1.7 min on 4 vCPUs (Intel Xeon).", "r²SCAN+SOC single point with band energies (8 atoms, 64 k-points, with a search for the band edges over many further k-points): 2.6 min on 16 vCPUs (Intel Xeon).", "Together these used 72 vCPU-minutes."]}}